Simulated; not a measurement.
{"formula": "FeTaO4", "space_group": "Pbcn", "property": "refractive index and optical absorption", "method": {"name": "r²SCAN+U by independent particles, moved to HSE06's gap, without excitons, local fields, phonons or spin–orbit coupling", "program": "dft", "known_error": "We have no test on magnets, and in our tests on 54 other crystals with direct gaps over 1.2 eV, it missed the refractive index measured below the gap by 3% on average."}, "notes": ["In a magnet one shift for all transitions is crude, and those within an ion's own shell, which colour many such crystals, are missing.", "The onsets share the error of HSE06's gap. In our tests on 44 magnetic insulators of 3d metals, HSE06 missed the measured gap, mostly an edge of absorption, by 0.7 eV on average, and was usually too wide.", "Coordinates of k are in the reciprocal axes of the conventional cell.", "The remaining notes are on the crystal's structure and ground state.", "In our tests on oxides, the gap in r²SCAN with a U missed measured ones by 0.5 eV on average, and was about as often too wide as too narrow.", "r²SCAN+U can choose the wrong magnetic order, or give one to a crystal that really has none."], "values": {"refractive_index_at_long_wavelengths": 2.24, "electronic_permittivity": 5.02, "refractive_index_at_589_nm": 2.33, "refractive_index_at_589_nm_by_polarisation": {"along a": 2.34, "along b": 2.28, "along c": 2.36}, "birefringence_at_long_wavelengths": 0.082, "birefringence_at_589_nm": 0.085, "abbe_number": 19, "onset_of_direct_absorption_at_1_per_μm_eV": 3.67, "onset_above_band_gap_eV": 0.2, "onset_of_direct_absorption_at_10_per_μm_eV": 3.9, "direct_absorption_at_589_nm_per_μm": 0, "efficiency_of_an_ideal_solar_cell_0.5_μm_thick_by_direct_absorption_percent": 0.6}, "structure": {"cell": {"a": 4.678, "b": 5.633, "c": 10.066}, "sites": [["Fe", "4a", 0, 0, 0], ["Ta", "4c", 0, 0.332, 0.25], ["O", "8d", 0.2126, 0.2712, 0.0856], ["O", "8d", 0.2276, 0.0381, 0.3293]], "relaxed_in": "r²SCAN+U (U = 2.5 eV on Fe)", "starting_structure": "a calculated one from the Alexandria database"}, "ground_state": {"method": "r²SCAN+U", "program": "dft", "energy_above_hull_meV_per_atom": 10, "magnetic_order": "antiferromagnetic"}, "notes_on_the_results": {"notes": ["Every transition is moved up by 1.00 eV, which makes the least direct gap 3.61 eV, as in HSE06. The band gap in HSE06 is 3.47 eV, and without phonons nothing is absorbed between the two.", "The transition across r²SCAN+U's least direct gap, at the zone-boundary point k = (0.5, 0, 0), is weak: its Kane energy 2|p|²/m is 0.22 eV, as a mean over polarisations (0.40 along a, 0.25 along b and 0.02 along c). That is summed over the 2 transitions within about 0.03 eV of the lowest. The first transition at that point whose mean Kane energy is 1 eV or more lies 2.39 eV higher.", "Some polarisation reaches 1 per μm at 3.63 eV, and at 3.75 eV all of them do, a spread of 0.11 eV. By axis, it is first reached at 3.63 eV along a, 3.66 eV along b and 3.75 eV along c.", "Up to 11 eV, the mean ε₂, smoothed by 0.1 eV, has peaks of 4.2 at 4.9 eV, 6.4 at 6.4 eV and 3.1 at 10.1 eV.", "The remaining notes are on the crystal's structure and ground state.", "The crystal lies 10 meV per atom above another structure of this formula, one from the Materials Project in space group P2/c."]}, "run_times": {"this_property": ["HSE06 single point with band energies (24 atoms, 24 k-points, bands at 6 k-points, spin-polarised): 34 s on 16 vCPUs (AMD EPYC).", "r²SCAN+U single point with independent-particle optics (24 atoms, 150 k-points, 75-point k-mesh for the optics, 209 bands, k·p interpolation between the k-points, spin-polarised): 62 s on 16 vCPUs (AMD EPYC).", "r²SCAN+U single point with independent-particle optics (24 atoms, 150 k-points, 1 k-point for the optics, 76 empty bands, spin-polarised): 72 s on 16 vCPUs (Intel Xeon).", "Together these used 45 vCPU-minutes."]}}